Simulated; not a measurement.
{"formula": "TiNi3", "space_group": "P6_3/mmc", "property": "relaxed structure and ground state", "method": {"name": "RPBE", "program": "dft", "in_general": "The crystal is relaxed with density functional theory in a plane-wave PAW code, using RPBE, a GGA functional, with spin. DFT starts from a learned potential's guess (PET-MAD or PET-OMat) where that lies near the starting structure, and from the starting structure too where the guess goes far. A few collinear magnetic orders are tried wherever a moment survives, and the relaxation keeps the starting symmetry unless such an order lowers it. All this is at 0 K, for perfectly ordered crystals, without zero-point energy, spin–orbit coupling, a Hubbard U or long-range dispersion forces."}, "structure": {"cell": {"a": 5.153, "c": 8.405}, "sites": [["Ti", "2a", 0, 0, 0], ["Ti", "2c", "1/3", "2/3", 0.25], ["Ni", "6g", 0.5, 0, 0], ["Ni", "6h", 0.8283, 0.6566, 0.25]], "relaxed_in": "RPBE", "starting_structure": "a measured one from the Crystallography Open Database", "before_relaxation": {"space_group": "P6_3/mmc", "cell": {"a": 5.096, "c": 8.304}, "sites": [["Ti", "2a", 0, 0, 0], ["Ti", "2c", "1/3", "2/3", 0.25], ["Ni", "6g", 0.5, 0, 0], ["Ni", "6h", 0.8334, 0.6668, 0.25]]}}, "values": {"volume_Å3_per_atom": 12.08, "density_g_per_cm3": 7.7, "formation_energy_eV_per_atom": -0.468, "band_gap_eV": 0.0, "magnetic_order": "none"}, "measured": ["Measured at an unlisted temperature: a = 5.096 Å and c = 8.304 Å (Zeitschrift für Kristallographie 101, 78, 1939; COD 1010452). Cells that old were often given in kX units, and so may be 0.2% too short. The relaxed volume is 3.5% larger. In the measured cell, the relaxed fractional coordinates put every atom within 0.05 Å of its measured place."], "notes_on_the_results": {"notes": ["Relaxed TiNi₃: space group P6_3/mmc, 16 atoms in the primitive cell, 12.08 Å³ per atom, 7.70 g/cm³", "Neighbours: Ti1 has 12 Ni (6 at 2.58 and 6 at 2.60 Å) [cuboctahedron]. Ti2 has 12 Ni (6 at 2.57 and 6 at 2.58 Å) [anticuboctahedron]. Ni1 has 8 Ni (4 at 2.56 and 4 at 2.58 Å) and 4 Ti (2 at 2.57 and 2 at 2.58 Å) [cuboctahedron]. Ni2 has 8 Ni (2 at 2.50, 4 at 2.56 and 2 at 2.65 Å) and 4 Ti (2 at 2.58 and 2 at 2.60 Å) [anticuboctahedron]. The shortest Ti–Ti distance is 3.64 Å.", "Formation energy: −0.468 eV per atom, from hcp Ti (space group P6_3/mmc) and ferromagnetic fcc Ni (space group Fm-3m).", "Magnetism: no moments. No lower state came from starting with parallel spins.", "Band gap (RPBE): none, as the valence and conduction bands overlap, by at least 0.57 eV. The density of states at the Fermi level, averaged over about 0.1 eV, is 0.20 per eV per atom."]}, "run_times": {"this_calculation": ["RPBE single point, 5 runs (16 atoms): from 11 s (245 k-points, light settings) to 29 s (600 k-points) on 4 vCPUs (Intel Xeon), summing to 91 s.", "RPBE relaxation (16 atoms, 320 k-points, 6 steps): 10 s on 16 vCPUs (Intel Xeon).", "RPBE single point with band energies, 2 runs (16 atoms, 320 k-points): 15 s (bands at 125 k-points) and 18 s (bands at 317 k-points) on 16 vCPUs (Intel Xeon).", "RPBE single point with band energies, 2 runs (16 atoms, 320 k-points): 13 s (bands at 6 k-points) and 17 s (bands at 25 k-points) on 4 vCPUs (Intel Xeon).", "Together these used 20 vCPU-minutes."]}}